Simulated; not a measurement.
{"formula": "Ag2GeSe2S", "space_group": "Cmc2_1", "property": "electronic permittivity and Born charges", "method": {"name": "HSE06 perturbation theory, with the ions held, on the structure from r²SCAN+rVV10", "program": "our DFT code", "known_error": "In our tests of HSE06 on 19 crystals without moments, the electronic permittivity was typically 2% from the measured one, and at worst 35% too low."}, "notes": ["The indices and the reflectance, at normal incidence, hold well below the gap and above the vibrations, and the polarisability is by Clausius and Mossotti's relation. A single permittivity is a mean over directions, and the single index and the reflectance follow from the mean electronic permittivity. The principal indices are listed lowest first, and the birefringence is their spread.", "Tensors have x along a and y in the plane of a and b, and a Born tensor is that of the atom at its site's listed position, with a row for each direction of the field.", "The structure's stability wasn't tested in HSE06.", "The remaining notes are on the crystal's structure and ground state.", "r²SCAN+rVV10 puts Cu's and Ag's filled d levels too high, so such a compound's gap is typically 0.6 to 1.1 eV too narrow, and can close."], "caution": "Some of these results are doubtful; see the notes after them.", "values": {"electronic_permittivity": 7.3, "refractive_index": 2.7, "principal_refractive_indices": [2.664, 2.687, 2.755], "birefringence": 0.091, "reflectance_below_the_gap": 0.211, "electronic_polarisability_Å3_per_formula_unit": 23.2, "electronic_permittivity_tensor": [[7.22, 0, 0], [0, 7.1, 0], [0, 0, 7.59]], "born_charges_e": [{"site": "Ag", "mean": 1.12, "tensor": [[1.12, 0.09, -0.07], [0.1, 1.1, 0.05], [-0.1, 0.12, 1.13]]}, {"site": "Ge", "mean": 3.01, "tensor": [[2.74, 0, 0], [0, 2.94, 0.46], [0, -0.38, 3.36]]}, {"site": "Se", "mean": -1.57, "tensor": [[-1.99, 0.29, 0.22], [0.4, -1.42, -0.17], [0.15, -0.07, -1.3]]}, {"site": "S", "mean": -2.11, "tensor": [[-1.0, 0, 0], [0, -2.31, -1.24], [0, -1.07, -3.02]]}]}, "structure": {"cell": {"a": 12.096, "b": 7.22, "c": 6.564}, "sites": [["Ag", "8b", 0.1376, 0.1498, 0], ["Ge", "4a", 0, 0.3439, 0.475], ["Se", "8b", 0.1633, 0.1955, 0.3924], ["S", "4a", 0, 0.3657, 0.8344]], "relaxed_in": "r²SCAN+rVV10", "starting_structure": "a calculated one from the Alexandria database"}, "ground_state": {"method": "r²SCAN+rVV10", "program": "our DFT code", "energy_above_hull_meV_per_atom": 31, "magnetic_order": "none"}, "repeats": [{"of": "the electrons' response", "report": ["Electronic permittivity: no result. By our estimate, VASP's finite fields in HSE06 would take longer for this cell and gap than we allow."]}], "notes_on_the_results": {"notes": ["Our DFT code puts the error of ε∞ from its k-points at 0.2, or 2.7% of its mean, which is within the 5% that we allow.", "Where the gap without exact exchange is narrow or closed, as it is here, HSE06's electronic permittivity can be far off."]}, "run_times": {"this_property": ["Our DFT code, HSE06 single point (12 atoms, 36 k-points): 38 s on 16 vCPUs (AMD EPYC).", "Our DFT code, HSE06 DFPT permittivity and Born charges with their ground state (12 atoms, 36 k-points, 8×8×8 k-mesh for the field's response in a reduced basis, 2×2×2 k-mesh for the exact exchange in that response): 31 min on 32 vCPUs (AMD EPYC).", "Together these used 17 vCPU-hours."]}}